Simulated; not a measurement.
{"formula": "CaSc4Ag5", "space_group": "P4/mmm", "property": "electric field gradients and quadrupole couplings", "method": {"name": "r²SCAN", "program": "dft", "known_error": "In our tests on 74 crystals, 83 quadrupole couplings of various elements lay typically 10% from the measured ones, and within 25% four times in five, though small ones can be far off."}, "notes": ["The gradients are for atoms at rest. Vzz is the tensor's principal value of largest size. A coupling is the size of eQVzz/h, for the isotope's tabulated quadrupole moment Q (Stone, IAEA, INDC(NDS)-0833, 2021). A site's number counts its element's sites in the structure's order."], "caution": "Some of these results are doubtful; see the notes after them.", "structure": {"cell": {"a": 3.455, "c": 17.434}, "sites": [["Ca", "1a", 0, 0, 0], ["Sc", "2g", 0, 0, 0.2096], ["Sc", "2g", 0, 0, 0.4031], ["Ag", "1d", 0.5, 0.5, 0.5], ["Ag", "2h", 0.5, 0.5, 0.1203], ["Ag", "2h", 0.5, 0.5, 0.3063]], "relaxed_in": "r²SCAN", "starting_structure": "a calculated one from the Alexandria database"}, "values": {"sites": {"Ca": {"Vzz_1e21_V_per_m2": -2.07, "asymmetry": 0.0, "isotope": "43Ca", "quadrupole_coupling_size_MHz": 2.04, "highest_NQR_line_MHz": 0.437}, "Sc1": {"Vzz_1e21_V_per_m2": 0.49, "asymmetry": 0.0, "Vzz_axis": "along c", "isotope": "45Sc", "quadrupole_coupling_size_MHz": 2.59, "highest_NQR_line_MHz": 0.554}, "Sc2": {"Vzz_1e21_V_per_m2": 0.09, "asymmetry": 0.0, "Vzz_axis": "along c", "isotope": "45Sc", "quadrupole_coupling_size_MHz": 0.47, "highest_NQR_line_MHz": 0.101}, "Ag1": {"Vzz_1e21_V_per_m2": null}, "Ag2": {"Vzz_1e21_V_per_m2": -0.1, "asymmetry": 0.0}, "Ag3": {"Vzz_1e21_V_per_m2": -1.34, "asymmetry": 0.0}}}, "ground_state": {"method": "r²SCAN", "program": "dft", "energy_above_hull_meV_per_atom": 11, "magnetic_order": "none"}, "notes_on_the_results": {"notes": ["In 10²¹ V/m², Vzz comes out as −0.02 (asymmetry 0.00) at Ag1. That isn't given as a value, since it changes much with the k-points.", "At Sc2, a coarser mesh of k-points changes the gradient by 14%.", "At Ca, Ag2 and Ag3, a coarser mesh of k-points may change the gradient by up to a quarter, or by 0.04 × 10²¹ V/m² where it is small."]}, "run_times": {"this_property": ["r²SCAN single point with electric field gradients (10 atoms, 1,944 k-points): 18 s on 16 vCPUs (AMD EPYC).", "r²SCAN single point with electric field gradients (10 atoms, 900 k-points): 31 s on 4 vCPUs (AMD EPYC).", "Together these used 6.9 vCPU-minutes."]}}